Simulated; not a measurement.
{"formula": "SrTe", "space_group": "Fm-3m", "property": "dielectric response", "method": {"name": "r²SCAN perturbation theory for the field, and r²SCAN+rVV10 finite displacements for the vibrations, at 0 K", "program": "dft", "known_error": "In our tests against measurements, in r²SCAN, electronic permittivities of main-group and closed-shell compounds were typically 4% too high (65 crystals), and static ones under 20 were 4% off (85, mostly measured at room temperature)."}, "notes": ["The indices and the reflectance, at normal incidence, hold well below the gap and above the vibrations, and the polarisability is by Clausius and Mossotti's relation.", "The listed frequencies are harmonic, at Γ and transverse, with each degenerate set given once. Stability away from Γ wasn't calculated.", "The values leave out spin–orbit coupling.", "The remaining notes are on the crystal's structure and ground state.", "The gap in r²SCAN+rVV10 is typically 20 to 30% too narrow, by our tests.", "With spin–orbit coupling a gap in r²SCAN+rVV10 is usually too narrow, so it needn't be nearer the real one than the gap without."], "structure": {"cell": {"a": 6.666}, "sites": [["Sr", "4a", 0, 0, 0], ["Te", "4b", 0.5, 0.5, 0.5]], "relaxed_in": "r²SCAN+rVV10", "starting_structure": "a calculated one from the Materials Project"}, "values": {"static_permittivity": 10.2, "electronic_permittivity": 5.37, "ionic_permittivity": 4.8, "refractive_index": 2.32, "principal_refractive_indices": [2.316, 2.316, 2.316], "birefringence": 0.0, "reflectance_below_the_gap": 0.158, "electronic_polarisability_Å3_per_formula_unit": 10.5, "static_permittivity_tensor": [[10.2, 0, 0], [0, 10.2, 0], [0, 0, 10.2]], "electronic_permittivity_tensor": [[5.37, 0, 0], [0, 5.37, 0], [0, 0, 5.37]], "born_charges_e": [{"site": "Sr", "mean": 2.36}, {"site": "Te", "mean": -2.36}], "infrared_active_frequencies_cm-1": [122], "permittivity_that_each_adds": [4.8], "other_optical_frequencies_cm-1": [], "highest_polar_longitudinal_frequency_cm-1": 167}, "measured": ["Measured: refractive index 2.408 (at 589 nm).", "Measured: refractive index 2.41 (at 589 nm)."], "ground_state": {"method": "r²SCAN+rVV10", "program": "dft", "energy_above_hull_meV_per_atom": 0, "magnetic_order": "none"}, "notes_on_the_results": {"notes": ["The ions' part of the static permittivity comes from the vibration at 122 cm⁻¹, whose kinetic energy is 59% Sr and 41% Te.", "The structure's symmetry forbids piezoelectricity."]}, "run_times": {"this_property": ["r²SCAN+rVV10 finite-difference Γ-point phonons with their ground state (2 atoms, 6×6×6 k-mesh): 22 s on 4 vCPUs (Intel Xeon 6975P-C).", "r²SCAN DFPT permittivity and Born charges with their ground state (2 atoms, 6×6×6 k-mesh, 6×6×6 k-mesh for the field's response in a reduced basis): 12 s on 4 vCPUs (AMD EPYC 9R45).", "Together these used 2.3 vCPU-minutes."]}}